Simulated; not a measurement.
{"formula": "La3In4Ge", "space_group": "I4/mcm", "property": "dilute substitutional solute", "of": {"solute": "Sr"}, "method": {"name": "r²SCAN supercell, relaxed in a fixed cell and corrected for its strain", "program": "dft", "known_error": "In pure non-magnetic metals, plain r²SCAN missed 22 measured heats of solution by 0.13 eV on average and up to 0.5, 32 changes of volume by 0.6 Å³ and up to 3.8, with transition metals' the worst, and 18 bindings with a vacancy by 0.07 eV and up to 0.2, and all three heats at saturation were 0.3 to 0.7 eV too high; no compound was checked."}, "notes": ["One atom of Sr took the place of one of La or Ge or In in a supercell of 64 atoms that repeats every 12.3 Å, and the atoms were relaxed in the fixed cell. Each of four unlike sites was calculated.", "An element's sites are numbered in the order in which the structure lists them."], "values": {"replaces": "La", "site": ["La", "8h", 0.166, 0.666, 0], "heat_of_solution_from_its_element_eV": -0.18, "chemical_potential_of_the_replaced_atom_for_that_heat_from_its_element_eV": -1.04, "heat_of_solution_at_saturation_eV": 0.71, "change_of_volume_Å3_per_solute_atom": 4.8}, "structure": {"cell": {"a": 8.683, "c": 12.168}, "sites": [["La", "4a", 0, 0, 0.25], ["La", "8h", 0.166, 0.666, 0], ["In", "16l", 0.1423, 0.6423, 0.3149], ["Ge", "4c", 0, 0, 0]], "relaxed_in": "r²SCAN", "starting_structure": "a calculated one from the Materials Project"}, "ground_state": {"method": "r²SCAN", "program": "dft", "energy_above_hull_meV_per_atom": 10, "magnetic_order": "none"}, "notes_on_the_results": {"notes": ["Its heat of solution on La2 is −0.18 eV, counted from fcc Sr (space group Fm-3m, ferromagnetic in r²SCAN, unlike the real metal; the moments lower that metal by about 8 meV per Sr atom), so dissolving it gives off heat. That is for the growth of the host that favours the solute most, with a chemical potential, counted from the element at 0 K, of −1.04 eV for La, in equilibrium with solid La₄Ge₃ (structure by analogy), solid LaIn₂ from the Materials Project and solid La₂InGe₂ from the Materials Project. The heat would be −0.13 eV on La1, −0.11 eV on Ge and 0.71 eV on In, in the growth that favours each. At saturation the heat on La2 is 0.71 eV, with chemical potentials, counted from the elements at 0 K, of −0.89 eV for Sr and −1.04 eV for La, in equilibrium with solid LaIn₂ from the Materials Project and solid SrIn₂ from the Materials Project. The higher the heat at saturation, the less dissolves.", "With the Sr on La2, relaxing moves the nearest atoms: 2 Ge by 0.07 Å outwards; 8 In by 0.03 Å outwards. The Sr ends 0.03 Å off the site, and as nearest neighbours has 8 In at 3.30 to 3.87 Å and 2 Ge at 3.32 Å. By the cell's stress and the host's bulk modulus, each atom of Sr would swell the crystal by 4.8 Å³, or 17% of a mean atom's volume. This state has no moments, and no run started with one on the solute.", "On La1 the Sr would change the volume by +3.7 Å³, and has 2 Ge at 3.12 Å and 8 In at 3.47 Å. On Ge it would change the volume by +23.7 Å³, and has 6 La at 3.40 to 3.62 Å and 8 In at 3.86 Å. On In it would change the volume by +13.8 Å³, ends 0.50 Å off the site, and has 5 La at 3.28 to 3.64 Å, 5 In at 3.31 to 3.82 Å and 2 Ge at 3.45 Å.", "No site between the atoms was calculated. Each cell was relaxed again after the Sr had been pushed 0.3 Å off its place, so that no symmetry could hold it. That gained no more than 0.02 eV. A lower form may still have been missed. Zero-point motion and the entropy of vibrations are left out."]}, "run_times": {"this_property": ["Choice of a supercell: 2 s on 16 vCPUs (AMD EPYC).", "r²SCAN single point, 7 runs: from 12 s (16 atoms, 300 k-points) to 3.9 min (64 atoms, 75 k-points) on 16 vCPUs (AMD EPYC), summing to 10 min.", "r²SCAN relaxation in a fixed cell, 12 runs (64 atoms, 16 k-points): from 34 s (4 steps) to 3.6 min (6 steps) on 16 vCPUs (AMD EPYC), summing to 19 min.", "Together these used 7.7 vCPU-hours.", "Its runs, timed or not, include those on the perfect crystal, but not any shared ones behind its elements' energies and its competing phases."]}}